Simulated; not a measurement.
{"material": "amorphous Fe₇₅B₂₀Zr₅", "nominal_atomic_percent": {"B": 20.0, "Fe": 75.0, "Zr": 5.0}, "how_its_cells_were_made": "The learned potential PET-OMat-S 1.0 cooled 4 melts of about 100 atoms (starting temperature 2400 to 2700 K) at 66 to 75 K/ps, with its pressure corrected to DFT's, to 45% of their starting temperature, and then to 300 K in a few ps. VASP, in r²SCAN at one k-point, with collinear spin from a ferromagnetic start, then relaxed each glass's atoms and volume at 0 K. So fast a quench leaves more disorder than a real glass has, and the composition may really crystallise or unmix.", "cell": "Number 4 of 4. One cell's values scatter about the glass's.", "atoms_in_the_cell": {"B": 20, "Fe": 75, "Zr": 5}, "structure": {"method": "A learned potential's quench, relaxed in r²SCAN by VASP.", "cubic_cell_side_angstrom": 10.327, "positions_angstrom": {"B": [[9.95, 7.04, 5.86], [1.7, 9.2, 1.37], [7.21, 1.63, 3.26], [10.1, 2.84, 3.26], [7.38, 7.34, 8.78], [4.7, 5.3, 6.99], [1.58, 7.62, 8.92], [6.81, 7.53, 4.66], [1.13, 6.83, 4.96], [4.67, 6.88, 10.08], [4.09, 1.08, 1.81], [7.52, 8.34, 1.71], [8.09, 5.9, 9.6], [3.94, 10.22, 9.08], [7.12, 0.85, 6.89], [4.26, 1.89, 6.22], [9.32, 10.07, 8.97], [5.9, 3.5, 9.87], [3.14, 6.19, 0.0], [0.22, 5.81, 1.94]], "Fe": [[5.4, 8.35, 8.62], [0.69, 2.5, 7.26], [10.08, 9.51, 4.76], [8.4, 2.63, 1.62], [1.71, 3.04, 9.57], [3.11, 8.42, 10.17], [3.04, 1.54, 7.86], [4.03, 2.08, 3.78], [1.7, 5.87, 3.29], [9.62, 2.38, 9.33], [9.81, 8.98, 2.01], [2.01, 8.61, 5.52], [3.47, 9.49, 2.47], [5.9, 2.16, 1.44], [6.12, 9.4, 5.57], [0.04, 8.72, 7.41], [0.59, 9.06, 9.97], [4.44, 1.88, 9.88], [6.55, 7.0, 0.42], [1.28, 7.11, 0.85], [3.86, 4.29, 9.27], [3.64, 7.58, 4.1], [3.19, 2.85, 1.51], [4.39, 3.85, 5.52], [4.92, 4.85, 0.99], [6.0, 5.56, 8.81], [9.78, 0.6, 0.61], [7.54, 0.15, 1.72], [5.16, 0.37, 7.48], [10.24, 1.8, 5.11], [8.15, 8.86, 10.14], [10.17, 4.51, 8.13], [1.28, 6.67, 7.1], [2.94, 5.82, 5.57], [3.87, 6.98, 1.81], [2.48, 4.24, 7.34], [8.4, 2.79, 6.83], [5.58, 0.35, 3.33], [9.86, 4.67, 0.23], [1.55, 5.54, 9.23], [3.56, 6.64, 8.21], [9.14, 4.7, 2.78], [5.74, 8.25, 2.97], [8.54, 6.04, 7.37], [2.08, 4.83, 1.18], [0.88, 0.64, 8.74], [8.33, 3.02, 4.38], [6.7, 4.47, 6.33], [9.77, 7.03, 3.67], [9.29, 0.57, 7.11], [4.24, 8.03, 6.4], [7.15, 6.42, 2.76], [8.06, 5.83, 4.92], [1.37, 0.34, 6.3], [1.78, 3.51, 3.41], [7.91, 8.98, 3.65], [0.56, 2.69, 1.35], [5.36, 6.1, 4.85], [3.84, 4.89, 3.26], [6.41, 7.02, 6.8], [9.82, 7.05, 9.16], [7.33, 4.63, 0.79], [8.36, 8.25, 5.88], [6.1, 1.93, 5.37], [7.79, 3.92, 8.85], [7.56, 9.3, 7.82], [2.37, 2.45, 5.52], [2.58, 9.21, 7.9], [9.26, 0.9, 3.06], [8.94, 6.8, 1.11], [3.76, 0.05, 5.34], [8.01, 0.59, 5.07], [2.55, 0.49, 0.29], [1.52, 8.24, 3.18], [5.43, 3.03, 7.74]], "Zr": [[6.25, 3.98, 3.4], [7.23, 1.28, 9.4], [5.37, 9.58, 0.64], [0.18, 4.6, 5.42], [1.59, 0.76, 3.18]]}}, "density": {"method": "The volume that VASP's r²SCAN gave after the learned potential's quench.", "known_error": "Against 31 measured amorphous metals it was 3% high on average, and its root-mean-square error in a change was 9%.", "g_per_cm3": 7.33}}